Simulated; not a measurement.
{"formula": "LiFeV(PO4)2F2", "space_group": "P1", "property": "relaxed structure and formation energy", "method": {"name": "r²SCAN+U (U = 2.5 eV on Fe and 1 eV on V)", "program": "dft", "known_error": "On oxides and halides with a U in our tests, it missed measured formation enthalpies by 0.03 eV per atom and volumes by 1% on average. Its competing phases and elements may have used any of our builds. Put on one zero, their energies agreed within 0.13 meV per atom in nine of ten, but about one magnetic run in fifty ended in another state."}, "notes": ["A learned potential took the relaxation's first steps, and DFT finished it. No distortion of lower symmetry was looked for, except any that an order of spins or orbitals brings, so the crystal may be unstable against one.", "The hull is built from a list of measured and predicted phases of these elements, in the same method. Most of those were relaxed by a learned potential and then loosely by DFT, which in a few left the potential's cell as it was.", "The energies of the metals with a U, and of O₂, F₂ and Cl₂, each have a shift that is fitted to measured formation enthalpies.", "In our tests on fluorides of Cr and Co, the method favoured the metal's higher valence by about 0.2 eV per metal atom, which bears on the energy above the hull.", "A label such as P1 counts that element's sites, in the structure's order.", "Our list of phases has no other structure of this formula, so none was compared.", "The relaxed crystal is itself among the listed phases, one from the Materials Project.", "Its gap is called direct or indirect in the zone of the magnetic cell, which is twice as large as the crystal's primitive cell and folds its bands.", "In our tests on oxides, the gap in r²SCAN with a U missed measured ones by 0.5 eV on average, and was about as often too wide as too narrow.", "r²SCAN+U can choose the wrong magnetic order, or give one to a crystal that really has none."], "caution": "Some of these results are doubtful; see the notes after them.", "structure": {"cell": {"a": 5.074, "b": 5.281, "c": 7.264, "alpha": 109.86, "beta": 105.86, "gamma": 97.04}, "sites": [["Li", "1a", 0, 0, 0], ["Fe", "1a", 0.5783, 0.9355, 0.3328], ["V", "1a", 0.0698, 0.4336, 0.8225], ["P", "1a", 0.5047, 0.5578, 0.5857], ["P", "1a", 0.6329, 0.3156, 0.0688], ["O", "1a", 0.3115, 0.2289, 0.9531], ["O", "1a", 0.3356, 0.5642, 0.7392], ["O", "1a", 0.4265, 0.2652, 0.4234], ["O", "1a", 0.4284, 0.77, 0.4973], ["O", "1a", 0.7248, 0.1032, 0.1576], ["O", "1a", 0.7245, 0.6123, 0.2253], ["O", "1a", 0.7936, 0.2883, 0.9092], ["O", "1a", 0.8181, 0.6491, 0.7278], ["F", "1a", 0.2067, 0.7573, 0.0845], ["F", "1a", 0.934, 0.121, 0.5693]], "relaxed_in": "r²SCAN+U (U = 2.5 eV on Fe and 1 eV on V)", "before_relaxation": {"source": "a calculated one from the Materials Project", "space_group": "P1", "cell": {"a": 5.157, "b": 5.354, "c": 7.385, "alpha": 109.58, "beta": 105.79, "gamma": 97.37}, "sites": [["Li", "1a", 0, 0, 0], ["Fe", "1a", 0.5828, 0.9346, 0.3303], ["V", "1a", 0.074, 0.4323, 0.8204], ["P", "1a", 0.51, 0.5512, 0.5835], ["P", "1a", 0.6375, 0.3197, 0.0671], ["O", "1a", 0.3185, 0.2309, 0.9509], ["O", "1a", 0.3386, 0.5645, 0.7336], ["O", "1a", 0.4329, 0.2583, 0.4271], ["O", "1a", 0.4386, 0.7579, 0.49], ["O", "1a", 0.7268, 0.1129, 0.1607], ["O", "1a", 0.728, 0.6174, 0.2163], ["O", "1a", 0.8006, 0.2852, 0.9104], ["O", "1a", 0.8202, 0.6448, 0.7272], ["F", "1a", 0.2133, 0.7583, 0.082], ["F", "1a", 0.9365, 0.1183, 0.5673]]}}, "values": {"formation_energy_eV_per_atom": -2.516, "energy_above_hull_meV_per_atom": 3, "band_gap_eV": 1.54, "gap_is_direct": false, "least_direct_gap_eV": 1.56, "density_g_per_cm3": 3.32, "volume_Å3_per_atom": 11.4, "magnetic_order": "antiferromagnetic", "kind_of_order_is_decided_in_this_method": true, "net_moment_μB_per_formula_unit": 0.0, "dimensions_of_bonding": 3, "is_polar": true, "nearest_neighbours_Å": {"P–O": 1.51, "V–O": 1.78, "V–F": 1.88, "Li–F": 1.91, "Fe–O": 1.95}, "neighbours": {"Li": "1 F at 1.91 Å and 4 O at 2.04 to 2.13 Å", "Fe": "4 O (2 at 1.95, 1 at 1.97 and 1 at 2.02 Å) and 2 F at 1.97 and 2.06 Å [FeO₄F₂ octahedron]", "V": "4 O at 1.78 to 1.99 Å and 2 F at 1.88 and 1.95 Å [VO₄F₂ octahedron, uneven bonds, angles 84 to 95°]", "P1 and P2": "4 O at 1.51 to 1.58 Å", "O1, O7 and O8": "1 P at 1.54 to 1.57 Å, 1 V at 1.87 to 1.99 Å and 1 Li at 2.04 to 2.13 Å", "O2": "1 P at 1.58 Å and 1 V at 1.78 Å (P–O–V 155°)", "O3, O4 and O6": "1 P at 1.51 Å and 1 Fe at 1.95 to 1.97 Å (P–O–Fe 134 to 142°)", "O5": "1 P at 1.53 Å, 1 Fe at 2.02 Å and 1 Li at 2.05 Å", "F1": "1 Li at 1.91 Å, 1 V at 1.95 Å and 1 Fe at 2.06 Å", "F2": "1 V at 1.88 Å and 1 Fe at 1.97 Å (V–F–Fe 138°)"}, "shortest_distances_of_other_pairs_Å": {"Li–V": 2.94, "Li–Fe": 3.39, "Fe–V": 3.6}, "lowest_mixture_of_other_formulas": [{"formula": "LiFeP2O7", "space_group": "P2_1", "share_of_atoms": 0.367, "formation_energy_eV_per_atom": -2.387, "structure_is_from": "the Materials Project"}, {"formula": "LiVO(PO4)", "space_group": "Pnma", "share_of_atoms": 0.267, "formation_energy_eV_per_atom": -2.584, "structure_is_from": "the Materials Project"}, {"formula": "V(PO4)F", "space_group": "C2/c", "share_of_atoms": 0.233, "formation_energy_eV_per_atom": -2.584, "structure_is_from": "the Materials Project"}, {"formula": "FeF3", "space_group": "R-3c", "share_of_atoms": 0.133, "formation_energy_eV_per_atom": -2.638}], "energy_above_that_mixture_meV_per_atom": 3}, "notes_on_the_results": {"notes": ["Through its 4 O and 1 F, Li shares edges with 2 V and 1 P, and corners with 2 Fe and 2 P. Through its 4 O and 2 F, Fe shares corners with 2 Li, 2 V and 4 P. Through its 4 O and 2 F, V shares edges with 2 Li, and corners with 2 Fe and 4 P. Through its 4 O, P1 shares corners with 1 Li, 2 Fe and 2 V. Through its 4 O, P2 shares an edge with 1 Li, and corners with 1 Li, 2 Fe and 2 V.", "The formation energy is relative to bcc Li, Fe's fitted energy, V's fitted energy, black P (measured enthalpies usually start from red P or else from white P, which lies higher), O₂'s fitted energy and F₂'s fitted energy.", "Occupations of the d shells' natural orbitals, out of 1 for each spin, with U = 2.5 eV on Fe and 1 eV on V: Fe, majority 1.00, 0.99 × 4 and minority 0.24, 0.17, 0.10, 0.08, 0.07; V, majority 0.99, 0.34, 0.26, 0.24, 0.22 and minority 0.30, 0.24, 0.19, 0.17, 0.10.", "The electrons with a U may settle in several states, and this is the lowest that a search found in this cell."]}, "run_times": {"relaxation_and_ground_state": ["The learned potential PET-OMat, first guess at the structure, which DFT may not use (15 atoms): 9 s on 4 vCPUs (Intel Xeon).", "r²SCAN+U single point, 22 runs (spin-polarised): from 6 s (30 atoms, 24 k-points, light settings) to 63 s (15 atoms, 270 k-points) on 16 vCPUs, summing to 6.8 min.", "r²SCAN+U single point, 7 runs (15 atoms, light settings): from 15 s (45 k-points) to 34 s (45 k-points, spin-polarised) on 4 vCPUs (Intel Xeon), summing to 3.0 min.", "r²SCAN+U search for the lowest filling of the orbitals, 2 runs (spin-polarised, light settings): 38 s (30 atoms, 12 k-points) and 97 s (15 atoms, 18 k-points) on 4 vCPUs (Intel Xeon).", "r²SCAN+U relaxation, 2 runs (spin-polarised): 37 s (15 atoms, 60 k-points, 7 steps) and 38 s (30 atoms, 30 k-points, 5 steps) on 16 vCPUs (Intel Xeon).", "r²SCAN+U single point with band energies, 2 runs (30 atoms, 135 k-points, spin-polarised): 53 s (bands at 116 k-points) and 2.3 min (bands at 51 k-points) on 16 vCPUs.", "Together these used 3.4 vCPU-hours."]}}